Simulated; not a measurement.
{"formula": "Sr3AgAu2", "space_group": "Cmmm", "property": "Mössbauer parameters", "of": {"nucleus": "197Au"}, "method": {"name": "r²SCAN", "program": "dft", "known_error": "Those of linear gold(I) were 11 to 38% too small, and those of square-planar gold(III) up to 1.9 mm/s off, most of all where the measured one is near zero."}, "notes": ["Spin–orbit coupling is left out, which can move the gradients at and beside Au. In our tests it moved some heavy elements' by next to nothing, and Bi's in Bi₂Se₃ by over half.", "The line was fitted to shifts from −1.47 to +2.45 mm/s, so one outside that range may be further off."], "values": {"sites": {"Au": {"isomer_shift_mm_per_s": null, "quadrupole_splitting_mm_per_s": -0.19, "Vzz_1e21_V_per_m2": -1.74, "asymmetry": 0.17, "Vzz_axis": "along a"}}}, "structure": {"cell": {"a": 5.41, "b": 16.252, "c": 3.842}, "sites": [["Sr", "2a", 0, 0, 0], ["Sr", "4i", 0, 0.3291, 0], ["Ag", "2c", 0.5, 0, 0.5], ["Au", "4j", 0, 0.1621, 0.5]], "relaxed_in": "r²SCAN", "starting_structure": "a calculated one from the Alexandria database"}, "ground_state": {"method": "r²SCAN", "program": "dft", "energy_above_hull_meV_per_atom": 61, "magnetic_order": "none"}, "notes_on_the_results": {"notes": ["The parameters are for atoms at rest. Velocities are for the γ ray of 77.3 keV. The splitting has the sign of eQVzz, for the ground level's tabulated quadrupole moment Q of +547 mb (Stone, IAEA, INDC(NDS)-0833, 2021).", "At Au the isomer shift comes out as +6.82 mm/s.", "By Löwdin's projections in the DFT code, Au's d orbitals hold 9.71 electrons, and dxy + dx²−y² − (dxz + dyz)/2 − dz² is 0.00, with z along the axis of Vzz. These counts move charge from anions to cations, so they compare only between sites with like neighbours, and to about 0.03 electron. A positive imbalance makes Vzz more positive, but uneven p orbitals, which aren't counted, often outweigh it.", "The isomer shift is against a source in Pt, from the density at the nucleus by a straight line that is fitted to the measured shifts of 12 sites. It misses those by nearly a fifth of their range, so the shift isn't given as a value."]}, "run_times": {"this_property": ["r²SCAN single point with electric field gradients (6 atoms, 2,250 k-points): 3.6 min on 4 vCPUs (Intel Xeon).", "r²SCAN single point with electric field gradients on a coarser k-mesh as a check (6 atoms, 1,080 k-points): 72 s on 4 vCPUs (Intel Xeon).", "r²SCAN single point (6 atoms, 486 k-points): 24 s on 4 vCPUs (AMD EPYC).", "Together these used 21 vCPU-minutes."]}}